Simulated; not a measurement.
{"subject": "Diffusion of one Ta adatom on Ni(111) under 1.5% of biaxial compression", "series": ["Adatoms on Ni(111) under 1.5% of biaxial compression, in which the adatom changes", "Ta adatoms on Ni(111), under strain, in which the biaxial strain changes"], "substrate": "The cell has Ni₆₄ and one adatom, in 9.90 × 9.90 Å at 60°, and is 22.0 Å high. It was cut from the fcc crystal (a = 3.554 Å in RPBE), with close-packed rows along x, and its lowest 32 atoms are held. In RPBE the slab's moments of over 0.3 μB are all parallel. The clean slab was relaxed in each semilocal method, also from one random shake, which found nothing lower by over 0.02 eV. No other reconstruction was tried, whatever the real face does.", "method": {"RPBE": "Plane-wave PAW in the DFT code, with a cutoff of 420 eV (the middle of a smooth one), 3 × 3 k-points centred on Γ, Gaussian smearing of 0.15 eV extrapolated to zero, and a dipole correction. Spin is collinear, with a free moment. Each site and saddle is converged to 0.03 eV/Å on DFT's own forces, and each saddle's DFT curvature along its path is negative or nearly zero, unless a doubt says otherwise. Forces had an SCF tolerance of 1e-6 eV an atom, which is looser than the default. Each energy had the default, and the program's search for lower electronic states. In a magnetic slab that search keeps the order of the slab's moments.", "r²SCAN+rVV10": "Converged in the same way at its own lattice constant (-2.5%), with a cutoff of 510 eV. Its points began at RPBE's, and it had no search of its own for other sites or paths.", "search": "The learned potential PET-OMat-S v1.0.0, corrected to this case's 23 RPBE points, proposed the structures. From 6 unlike places it found 2 sites and traced 2 paths between sites, and 6 exchanges with one surface atom, of which DFT followed the lowest if it came within about 0.6 eV of the hops. Every energy here is DFT's, but which sites a saddle joins, and the stability of each point in other directions, rest on that corrected potential. An exchange that DFT didn't follow can still end far below the adatom's lowest site.", "left_out": "The energies have no zero-point or thermal part, and no spin–orbit coupling. The cell is neutral, and the surface has no defects but those named."}, "known_errors": ["No measurement on a strained, capped, alloyed or partly covered metal was compared. Against 87 measured barriers on flat faces, mostly of metals, r²SCAN+rVV10's median error is 26% (0.08 eV), more often too high than too low, which misses our mark of 20%. Between cases that share an adatom or a substrate and differ by over 0.1 eV, it has the right order in 169 of 186 pairs, with a mean error of 47% of the mean difference. The measurements have errors too, and those of different laboratories sometimes differ severalfold. On the 67 that all three have, the median errors are 25% in r²SCAN+rVV10, 26% in PBEsol and 19% in RPBE.", "Against 26 measured adsorption energies of metal atoms, nearly all on metals, r²SCAN+rVV10's median error is 26% (0.53 eV; always guessing the measured median gives 15%), and it binds too strongly in 21. That misses our mark of 10%.", "A harder search from other starts, begun on another potential, was made for 24 random cases of this sort. It changed none of 31 barriers by over 0.03 eV, and 2 more had a value in only one of the searches. Rearranged structures are only met by chance, and it met one over 0.1 eV below the usual search's lowest in 1 of those cases. In one its lowest site was 1.6 eV (20%) higher.", "In 15 random cases on flat metals, two more layers with a finer k-mesh and more vacuum changed barriers by a mean of 0.01 eV (2% of their mean size) and at most 0.03 eV, and adsorption energies by a mean of 0.04 eV (1% or less of their mean size) and at most 0.14 eV. In 1 case the larger cell gave no barrier. In one more the two cells' lowest sites were unlike structures, 2.8 eV apart.", "In 11 random cases on flat metals, a wider cell changed barriers by a mean of 0.01 eV (3% of their mean size) and at most 0.07 eV, and adsorption energies by a mean of 0.04 eV (1% of their mean size) and at most 0.11 eV. In one more the two cells' lowest sites were unlike structures, 1.1 eV apart."], "meanings": "An adsorption energy is from the clean slab and the free atom, and is negative where the atom binds. A barrier for hopping is the highest saddle on the lowest route that was found from the adatom's lowest site to a copy of it, less that site's energy. A structure counts as rearranged, and not as a site, if an atom of the slab has left its place, or if the adatom lies over 2 Å below where it would touch the slab from above (by covalent radii).", "energies_eV": {"barrier for hopping, in the easiest direction": {"RPBE": 0.09, "r²SCAN+rVV10": 0.106}, "adsorption energy": {"RPBE": -5.871, "r²SCAN+rVV10": -6.436}}, "rates_per_second": {"about": "At 25, 100, 250 and 400 °C, for crossing one copy of that saddle from the site that its barrier counts from, by transition-state theory with no tunnelling or recrossing. Every method takes RPBE's prefactors, which treat the adatom alone, on a held slab, as a quantum harmonic oscillator. The prefactors haven't been checked against measurements, and an error of 0.1 eV in a barrier changes a rate 49-fold at 25 °C and 5.6-fold at 400 °C.", "hopping, in the easiest direction": {"prefactor": "2.4e12, 2.4e12, 2.4e12, 2.4e12 (from vibrations of 2.6, 2.6 and 5.3 THz at the site, and 2.7 and 5.3 THz across the saddle)", "RPBE": "7.4e10, 1.5e11, 3.3e11, 5.1e11", "r²SCAN+rVV10": "3.9e10, 9.0e10, 2.3e11, 3.9e11"}}, "routes_in_RPBE": {"barrier for hopping, in the easiest direction": "Routes of this height span the whole plane. On the corrected potential one of them has 2 moves, of 1.4 and 1.4 Å, and advances by (2.5, 0.0) Å."}, "sites_and_saddles_in_RPBE": {"lowest site": {"place": "an hcp hollow (above an atom of the second layer)", "nearest_neighbours_A": "1 Ni at 2.25, 2 Ni at 2.26", "height_over_the_clean_slab's_outermost_atom_A": 1.68, "most_displaced_atom_of_the_slab": "Ni, by 0.09 Å", "adatom's_Bader_charge_e": 0.83, "adatom's_Hirshfeld_moment_muB_along_the_top_layer's": -0.21, "change_in_the_work_function_eV": -1.06, "atoms_around_the_adatom_A": "Ta 0.00 0.00 0.00; Ni 1.31 0.75 -1.67; Ni -1.32 0.75 -1.67; Ni 0.00 -1.52 -1.67; Ni 0.00 2.84 -1.62; Ni 2.46 -1.43 -1.62; Ni -2.47 -1.43 -1.62; Ni 0.00 -0.01 -3.75; Ni 2.48 2.87 -1.67; Ni 3.73 0.71 -1.67; Ni -2.49 2.87 -1.67; Ni -3.74 0.71 -1.67; Ni 1.24 -3.60 -1.67; Ni -1.25 -3.60 -1.67"}, "saddle of the hop": {"energy_over_the_lowest_site_eV": 0.09, "place": "an fcc hollow (above no atom of the second layer)", "nearest_neighbours_A": "2 Ni at 2.24, 1 Ni at 2.29", "height_over_the_clean_slab's_outermost_atom_A": 1.71, "most_displaced_atom_of_the_slab": "Ni, by 0.10 Å", "adatom's_Bader_charge_e": 0.83, "adatom's_Hirshfeld_moment_muB_along_the_top_layer's": -0.27, "change_in_the_work_function_eV": -1.06, "adatom's_rough_share_of_the_motion_along_the_path": 0.66, "atoms_around_the_adatom_A": "Ta 0.00 0.00 0.00; Ni -1.32 -0.60 -1.71; Ni 1.32 -0.60 -1.71; Ni 0.00 1.61 -1.62; Ni 0.00 -2.70 -1.63; Ni -2.49 1.58 -1.67; Ni 2.49 1.58 -1.67; Ni 0.00 -1.29 -3.78; Ni -1.24 0.85 -3.77; Ni 1.24 0.85 -3.77; Ni -2.49 -2.73 -1.71; Ni 2.49 -2.73 -1.71; Ni -3.73 -0.58 -1.71; Ni 3.73 -0.58 -1.71"}}, "clean_surface": {"work_function_eV": {"RPBE": 4.92, "r²SCAN+rVV10": 5.04}, "top_layer's_d_band_centre_from_the_Fermi_level_eV": {"RPBE": {"Ni": -1.44}}, "largest_Hirshfeld_moment_of_an_atom_muB": {"RPBE": 0.69, "r²SCAN+rVV10": 0.82}}, "free_atom": {"moment_muB": {"RPBE": 3.0, "r²SCAN+rVV10": 3.0}}, "run_times": ["r²SCAN+rVV10 relaxation of a bulk metal in the DFT code (1 atoms): 9 s on 8 vCPUs (AMD EPYC).", "r²SCAN+rVV10 relaxation of a clean slab (64 atoms): 309 s on 16 vCPUs (AMD EPYC).", "RPBE relaxation of a bulk metal in the DFT code (1 atoms): 8 s on 8 vCPUs (AMD EPYC).", "RPBE relaxation of a clean slab, 2 runs (64 atoms): 27 to 422 s each on 16 vCPUs (AMD EPYC, AMD EPYC 9755).", "search for sites and paths on the learned potential PET-OMat-S v1.0.0 (65 atoms): 120 s on 8 vCPUs (Intel Xeon).", "RPBE single points that steer the search in the DFT code, 3 runs (65 atoms): 14 to 28 s each on one H100.", "search for sites and paths on the learned potential PET-OMat-S v1.0.0, corrected to the DFT points so far, 4 runs (65 atoms): 68 to 179 s each on 8 vCPUs (AMD EPYC, Intel Xeon).", "RPBE points that settle a minimum, and its search for lower states, in the DFT code, 2 runs (65 atoms): 27 to 33 s each on one H100.", "RPBE points that settle a saddle, and its search for lower states, in the DFT code, 3 runs (65 atoms): 38 to 59 s each on one H100.", "RPBE single point of a clean slab, with the search for lower states, in the DFT code (64 atoms): 263 s on 16 vCPUs (Intel Xeon).", "RPBE states of a free atom in the DFT code (1 atoms): 17 s on 8 vCPUs (AMD EPYC).", "RPBE single points for the adatom's vibrations in the DFT code, 2 runs (65 atoms): 30 to 31 s each on one H100.", "r²SCAN+rVV10 single point of a clean slab, with the search for lower states, in the DFT code (64 atoms): 328 s on 16 vCPUs (AMD EPYC).", "r²SCAN+rVV10 states of a free atom in the DFT code (1 atoms): 64 s on 8 vCPUs (AMD EPYC).", "r²SCAN+rVV10 points that settle a minimum, and its search for lower states, in the DFT code, 2 runs (65 atoms): 40 to 41 s each on one H100.", "r²SCAN+rVV10 points that settle a saddle, and its search for lower states, in the DFT code (65 atoms): 62 s on one H100."]}